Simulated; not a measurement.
{"formula": "NpSi", "space_group": "Cmcm", "property": "altermagnetism and spin splitting", "method": {"name": "r²SCAN", "program": "dft", "known_error": "Its classing of a given order agreed with a second analysis for all 137 antiferromagnets in our tests, so it is as sure as the calculated order and structure."}, "notes": ["These values belong to the calculated collinear order, which may well not be the real one, and another order would have others.", "The values leave out spin–orbit coupling.", "The remaining notes are on the crystal's structure and ground state.", "A real form can lie above another if it is made at high pressure or temperature. DFT can also misrank two forms, as r²SCAN puts rutile above anatase, and hcp Co above bcc.", "A partly filled 5f shell has several states in r²SCAN, and a calculation can end in one that is up to 0.1 eV per atom above the lowest, with another gap and another ranking of the magnetic orders. In our tests, r²SCAN's volumes for metals with moments on uranium, plutonium or americium ran from 6% too small to 15% too large.", "The moments on neptunium are the spins alone, without the orbital moment, which opposes the spin and is usually as large or larger. The real moments on neptunium, and their order, may be quite different, and in many such metals they vanish.", "DFT can miss strong correlation in the 5f bands of neptunium, so the real states at the Fermi level may be quite different.", "r²SCAN can give a metal moments that are too large, or that the real one lacks, and can choose the wrong order."], "caution": "The crystal's structure or ground state is in some doubt; see the notes after the results.", "values": {"is_altermagnet": false, "largest_spin_moment_within_a_sphere_μB": 3.7}, "structure": {"cell": {"a": 4.414, "b": 12.751, "c": 6.387}, "sites": [["Np", "4c", 0, 0.0524, 0.25], ["Np", "4c", 0, 0.7753, 0.25], ["Si", "8f", 0, 0.4051, 0.0584]], "relaxed_in": "r²SCAN", "starting_structure": "a measured one from the Crystallography Open Database"}, "ground_state": {"method": "r²SCAN", "program": "dft", "energy_above_hull_meV_per_atom": 24, "magnetic_order": "antiferromagnetic"}, "notes_on_the_results": {"notes": ["In the calculated order, spins are opposed in half of the Np1–Np1 pairs at 3.46 Å and in none of the Np1–Np2 pairs at 3.53 Å. An element's sites are numbered as they come in the structure. The real crystal's pattern can be another.", "It isn't an altermagnet, since a translation takes one spin's atoms to the other's, which makes the two spins' bands the same at every k-point. None of the orders that were searched is one.", "The remaining notes are on the crystal's structure and ground state.", "Its volume ends 7% larger than in the measured structure from which it began, which is beyond the usual error.", "The crystal lies 24 meV per atom above another structure of this formula, a measured one (COD 1531249) in space group Pnma.", "In its magnetic order, a distortion shifts atoms by up to 0.02 Å, which is averaged out in the structure that is given."]}}